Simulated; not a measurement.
{"formula": "TlGe3Br7", "space_group": "C2/m", "property": "orbital make-up of the electronic states", "method": {"name": "r²SCAN+rVV10, with Löwdin's projections of the states", "program": "our DFT code", "known_error": "In our tests on 61 crystals, our DFT code and VASP agreed within 0.05 eV on a centre and 1 point on a share nine times in ten, but another choice of orbitals often changes a share by 10 to 60% of itself, and typically moves a centre by 0.1 eV, or by 0.3 for an early metal's d and 0.7 for a metal's p."}, "notes": ["Our DFT code projects the states on free atoms' orbitals, made orthogonal by Löwdin's method, and our own script averages over energy, so counts and shares are approximate.", "A shell's centre is the mean energy of the middle 80% of its filled states, over all its element's atoms, and its marks are the means around their 10% and 90% points. Its count includes its share of the bonds, so a formally empty shell has one too.", "Energies are from the valence-band top, and states are counted down to −17 eV. A shell may have gaps between its marks, so its centre is a mean and needn't be a level. Weight in a distant band can pull a mark far out, and the centre too.", "The shares of the highest filled and the lowest empty state are means over any states that are degenerate with them. Those within 0.3 eV can differ, since a flatter band nearby can outweigh that state.", "The rest of the states lies in shells that aren't named, such as most elements' outer s, or in no orbital, as between the atoms.", "These states are calculated without spin–orbit coupling, which would split Br 4p and Tl 6p.", "The remaining notes are on the crystal's structure and ground state.", "Without spin–orbit coupling, the gap in r²SCAN+rVV10 of a halide of Tl or Pb is typically about 10% too narrow."], "caution": "The crystal's structure or ground state is in some doubt; see the notes after the results.", "structure": {"cell": {"a": 9.373, "b": 10.114, "c": 6.804, "beta": 103.25}, "sites": [["Tl", "2a", 0, 0, 0], ["Ge", "2b", 0, 0.5, 0], ["Ge", "4h", 0, 0.2848, 0.5], ["Br", "2c", 0, 0, 0.5], ["Br", "4i", 0.3435, 0, 0.3034], ["Br", "8j", 0.1714, 0.3019, 0.2165]], "relaxed_in": "r²SCAN+rVV10", "starting_structure": "a calculated one from the Alexandria database"}, "values": {"filled_shells": {"Tl 6s": {"electrons_per_atom": 2.0, "centre_eV": -4.17, "lower_mark_eV": -5.2, "upper_mark_eV": -1.4}, "Tl 6p": {"electrons_per_atom": 0.8, "centre_eV": null, "lower_mark_eV": null, "upper_mark_eV": -1.5}, "Ge 4s": {"electrons_per_atom": 2.0, "centre_eV": -6.51, "lower_mark_eV": -9.0, "upper_mark_eV": -0.6}, "Ge 4p": {"electrons_per_atom": 1.6, "centre_eV": null, "lower_mark_eV": null, "upper_mark_eV": -2.1}, "Br 4p": {"electrons_per_atom": 5.3, "centre_eV": -2.38, "lower_mark_eV": -4.8, "upper_mark_eV": -0.8}}, "shares_within_0.3_eV_of_the_valence_band_top_percent": {"Br 4p": 73, "Ge 4s": 23, "Ge 4p": 2, "the rest": 1}, "shares_within_0.3_eV_of_the_conduction_band_bottom_percent": {"Ge 4p": 78, "Br 4p": 12, "Tl 6p": 1, "the rest": 8}, "shares_of_the_highest_filled_state_percent": {"Br 4p": 75, "Ge 4s": 24, "the rest": 1}, "shares_of_the_lowest_empty_state_percent": {"Ge 4p": 82, "Br 4p": 8, "the rest": 10}}, "ground_state": {"method": "r²SCAN+rVV10", "program": "our DFT code", "energy_above_hull_meV_per_atom": 79, "magnetic_order": "none"}, "notes_on_the_results": {"notes": ["Part of Tl 6p lies far down, among the s bands, which pull its lower mark down to −15.0 eV, and can pull its centre too, which comes out at −4.93 eV, so neither is given as a value.", "Part of Ge 4p lies far down, among the s bands, which pull its lower mark down to −13.8 eV, and can pull its centre too, which comes out at −4.44 eV, so neither is given as a value.", "The remaining notes are on the crystal's structure and ground state.", "The crystal's relaxation moved far from the starting structure.", "The crystal's strongest bonds, judged by their lengths, formed layers before its relaxation, and now form a three-dimensional network."]}, "run_times": {"this_property": ["Our DFT code, r²SCAN+rVV10 single point with density of states (11 atoms, 4×4×4 k-mesh, 576-point k-mesh for the density of states): 39 s on 16 vCPUs (Intel Xeon)."]}}